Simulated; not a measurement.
{"formula": "NiAlIO6", "space_group": "P4_2nm", "property": "band gap and magnetic moments under pressure", "method": {"name": "r²SCAN, from cells of slightly less and more volume with the shape and atoms relaxed, at 0 K", "program": "dft", "known_error": "In our tests of r²SCAN on nine mostly stiff crystals without moments, the gap's dE/d ln V was on average 1.0 eV from the measured one and its dE/dP 7 meV per GPa, though a soft crystal's error per GPa can be many times that, and those tests say nothing of a magnet's slopes."}, "notes": ["The slopes leave out spin–orbit coupling, which can change them.", "The remaining notes are on the crystal's structure and ground state.", "r²SCAN can choose the wrong magnetic order, or give one to a crystal that really has none."], "caution": "The crystal's structure or ground state is in some doubt; see the notes after the results.", "structure": {"cell": {"a": 4.525, "c": 8.83}, "sites": [["Ni", "2a", 0, 0, 0], ["Al", "2a", 0, 0, 0.328], ["I", "2a", 0, 0, 0.6648], ["O", "4c", 0.1864, 0.1864, 0.4986], ["O", "4c", 0.1996, 0.1996, 0.8215], ["O", "4c", 0.2039, 0.2039, 0.1725]], "relaxed_in": "r²SCAN", "starting_structure": "a calculated one from the Alexandria database"}, "values": {"gap_slope_with_pressure_meV_per_GPa": 24.1, "gap_slope_with_log_volume_eV": -4.81, "least_direct_gap_slope_with_log_volume_eV": -4.94, "log_moment_slope_with_log_volume": 0.01, "hydrostatic_bulk_modulus_GPa": 200}, "ground_state": {"method": "r²SCAN", "program": "dft", "energy_above_hull_meV_per_atom": 0, "band_gap_eV": 1.38, "band_gap_with_spin_orbit_eV": 1.38, "magnetic_order": "antiferromagnetic"}, "notes_on_the_results": {"notes": ["With 2% less and more volume (steps of 0.02 in ln V), and the shape and atoms relaxed, in the same magnetic order, the pressure changes by +4.18 and −3.80 GPa, which is a bulk modulus of 200 GPa. Each 1% of volume changes a by 0.38% and c by 0.24%.", "The r²SCAN gap changes by +99 meV when squeezed and by −94 meV when stretched, so dE/d ln V is −4.81 eV and dE/dP is 24.1 meV per GPa.", "The least direct gap changes by +101 meV when squeezed and by −97 meV when stretched, so its dE/d ln V is −4.94 eV and its dE/dP is 24.7 meV per GPa.", "The integral of the spin density's size, which is 0.23 μB per atom, changes by −0.03% when squeezed and by +0.03% when stretched, so d ln m/d ln V is 0.01.", "The remaining notes are on the crystal's structure and ground state.", "Without a U, the gap in r²SCAN of a compound with moments on an open d shell can be several times too narrow."]}, "run_times": {"this_property": ["r²SCAN relaxation in a fixed cell, 7 runs (36 atoms, 108 k-points, spin-polarised): from 1.8 min (2 steps) to 2.9 min (5 steps) on 16 vCPUs (Intel Xeon), summing to 17 min.", "r²SCAN single point with band energies, 3 runs (36 atoms, 108 k-points, bands at 47 k-points, spin-polarised): 74 to 85 s each on 16 vCPUs (Intel Xeon), summing to 4.0 min.", "Together these used 5.6 vCPU-hours."]}}